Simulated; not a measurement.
{"formula": "CeCu2In", "space_group": "Fm-3m", "property": "magnetic moments under pressure", "method": {"name": "r²SCAN, from cells of slightly less and more volume with the shape and atoms relaxed, at 0 K", "program": "dft", "known_error": "In our tests of r²SCAN on three strongly magnetic metals, the net moment's fall with pressure was within 12% of the measured one in two of them, but three times too small in YFe₂, and in 29 crystals whose d ln m/d ln V was 1 or more, another meta-GGA found no magnetic order in half, and typically differed by a factor of two in the rest."}, "notes": ["The remaining notes are on the crystal's structure and ground state.", "r²SCAN leaves the 4f electron of trivalent Ce at the Fermi level, which can make an insulator a metal. A partly filled 4f shell has several states in r²SCAN, and a calculation can end in one that is up to 0.1 eV per atom above the lowest.", "r²SCAN can give a metal moments that are too large, or that the real one lacks, and can choose the wrong order."], "caution": "The crystal's structure or ground state is in some doubt; see the notes after the results.", "values": {"log_moment_slope_with_log_volume": 1.52, "hydrostatic_bulk_modulus_GPa": 79.8}, "measured": ["Measured: bulk modulus 97 GPa (295 K, powder X-ray diffraction under pressure)."], "structure": {"cell": {"a": 6.743}, "sites": [["Ce", "4a", 0, 0, 0], ["Cu", "8c", 0.25, 0.25, 0.25], ["In", "4b", 0.5, 0.5, 0.5]], "relaxed_in": "r²SCAN", "starting_structure": "a measured one from the Crystallography Open Database"}, "ground_state": {"method": "r²SCAN", "program": "dft", "energy_above_hull_meV_per_atom": 32, "magnetic_order": "ferromagnetic", "kind_of_order_is_decided_in_this_method": false}, "notes_on_the_results": {"notes": ["With 2% less and more volume (steps of 0.02 in ln V), and the shape and atoms relaxed, in the same magnetic order, the pressure changes by +1.67 and −1.52 GPa, which is a bulk modulus of 79.8 GPa.", "The integral of the spin density's size, which is 0.23 μB per atom, changes by −3.05% when squeezed and by +3.04% when stretched, so d ln m/d ln V is 1.52. The net moment changes by −0.027 and +0.027 μB per formula unit.", "The remaining notes are on the crystal's structure and ground state.", "The magnetic order is undecided, since the lowest states are too close to rank with confidence."]}, "run_times": {"this_property": ["r²SCAN relaxation in a fixed cell, 3 runs (4 atoms, 14×14×14 k-mesh, spin-polarised, 1 step): 32 to 39 s each on 16 vCPUs (AMD EPYC), summing to 1.7 min."]}}